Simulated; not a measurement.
{"material": "amorphous SiO₂/largely crystalline HfO₂ with an oxide layer of 75% Pb and 25% Sm", "family": "dipole layers between amorphous silica and largely crystalline hafnia", "design": {"dopant": "Pb", "codopant": "Sm", "share": 25}, "added_cations_1e14_per_cm2": {"Pb": 5.44, "Sm": 1.81}, "method": "Learned potentials made this structure. NEP89 quenched the two films, and PET-MAD relaxed them, and then, with every mass set to 25 u, melted the middle of the stack at 5000 K, held it at 3200 K for 4.5 ps, cooled it to 1400 K in 9 ps and then to 100 K, and relaxed it. r²SCAN in our DFT code at 500 eV (PAW, Γ point, dipole correction) then relaxed it for up to 12 steps, towards 0.12 eV/Å. Atoms tagged 0 stayed where the potentials put them, and those tagged 2 moved as one body. The undoped stacks' and crystalline oxides' values were calculated beforehand in our DFT code, with the same PAW files. A threshold shift is the vacuum step of a blank, which is the same stack with a layer of HfO₂, less this stack's. The learned potential is poor for open 4f shells, so it melted Y in place of Sm, and only the DFT relaxation tells the two apart. There Sm is trivalent, with its 4f electrons held in the core, so their levels are left out of the gap.", "check_against_measurements": "This method missed its check: for six elements, differences between mean shifts were 0.32 V off, where 0.25 was allowed and predicting no change gives 0.44. That supports a large change's direction, and not its size. The other quantities are unchecked. No measured shift was compared for Pb. No measured shift was compared for Sm.", "limits": "There is no silicon channel, gate metal or fixed charge, and the layer was put at the interface by hand. The potentials have no explicit long-range electrostatics. PET-MAD's energies favour large dipoles more than r²SCAN's do, so it probably exaggerates differences between layers. The slab's free faces can set its gap. The melt's height is fixed by an assumed volume for each oxide, which the added thickness mostly repeats.", "note": "This is one small glass. Its step scatters from glass to glass by 0.6 to 1.2 V, depending on the layer, so only the mean of many is a prediction. A state's shares are as our DFT code divides it among the atoms, and another division would give other shares.", "caution": "Some of these results are doubtful; see the notes after them.", "zero_of_the_shifts": "The blank only adds HfO₂ to HfO₂, which should shift nothing, yet its vacuum step lies 0.26 ± 0.05 V from that of the stack with no layer, for an unknown cause. So the zero of these shifts is unsure by about that much, and those from the blank were mostly more negative than the measured ones.", "threshold_shift_of_all_cells_V": {"mean": -0.701, "standard_error": 0.072, "cells": 126, "mean_from_the_stack_with_no_layer": -0.436}, "r2SCAN": {"vacuum_step_hafnia_less_silica_eV": -1.628, "slab_gap_eV": 3.277, "highest_filled_state_shares": {"O": 0.69, "Si": 0.02, "Hf": 0.01, "Pb": 0.28, "Sm": 0.0}, "lowest_empty_state_shares": {"O": 0.41, "Si": 0.01, "Hf": 0.06, "Pb": 0.51, "Sm": 0.02}, "threshold_shift_V": -0.052, "largest_force_left_eV_per_angstrom": 0.765, "dopants": {"Pb": {"effective_coordination_number": 2.99, "oxygen_bond_angstrom": 2.296, "share_of_its_oxygens_on_Si": 0.38, "share_of_its_oxygens_on_Hf": 0.62}, "Sm": {"effective_coordination_number": 5.73, "oxygen_bond_angstrom": 2.359, "share_of_its_oxygens_on_Si": 0.4, "share_of_its_oxygens_on_Hf": 0.8}}, "Si_O_Si_bridges": 43, "oxygens_on_one_Si": 10, "O_O_bonds": 0}, "structure_from_the_learned_potentials": {"cell_angstrom": [10.5, 10.5, 30.0], "elements": "O O Si O O Si O Si Si O O O Si O O O O O O O O O O Si O O O O O Si Si O Si Si O O O O Si O O O O Si Si O Si Si Si O O Si Si O Si O O O Si O O O Si O Si O O Si O O O Si O O Hf O O O Hf O Hf O O O O O O Hf O O Hf O O O O O Hf O Hf O Hf O Hf O Hf Hf O Hf Hf Hf O Hf O O Hf O O Hf O Hf O Hf O O O O O O O O Hf Hf O Hf O O O O Hf O Hf O O O O O O O Pb Pb Pb Pb O O O Pb O Sm O Sm Pb", "tags": "10111001000001111011110001100110010111100010001010000010110100100001101012122121121112211211112112221122221222212121212211221221111211122221121211111111111111111", "positions_angstrom": [[6.655, 7.12, 11.376], [4.267, 9.809, 8.942], [1.711, 5.062, 10.714], [10.164, 7.611, 17.61], [0.697, 4.381, 11.761], [1.011, 0.326, 6.895], [6.202, 9.382, 7.022], [7.22, 0.228, 12.386], [4.406, 6.244, 7.364], [1.91, 1.123, 5.793], [3.037, 5.492, 7.754], [6.726, 3.792, 5.334], [10.164, 8.204, 6.782], [1.115, 6.455, 10.127], [10.334, 3.109, 13.9], [0.837, 1.704, 11.866], [8.961, 3.181, 11.644], [7.624, 4.59, 7.752], [1.901, 9.83, 10.709], [8.243, 0.263, 13.661], [9.084, 5.324, 17.725], [3.012, 1.34, 10.212], [8.337, 10.475, 8.012], [10.288, 6.881, 9.324], [7.386, 8.302, 9.061], [1.91, 4.012, 9.499], [7.747, 9.448, 11.468], [5.408, 3.419, 7.616], [9.9, 5.67, 8.318], [2.12, 0.788, 11.496], [5.704, 7.482, 12.661], [10.489, 1.35, 7.6], [3.357, 1.663, 6.32], [4.295, 9.922, 13.15], [8.288, 2.269, 6.68], [5.74, 0.202, 13.099], [2.333, 7.087, 13.492], [5.688, 7.949, 17.207], [7.742, 8.037, 10.599], [9.252, 4.658, 5.83], [2.946, 2.609, 7.601], [0.332, 9.541, 6.169], [4.871, 6.19, 13.171], [2.288, 4.052, 7.929], [7.985, 3.82, 6.362], [8.599, 2.178, 9.316], [7.817, 2.703, 10.609], [4.647, 9.438, 7.401], [2.816, 10.39, 9.432], [0.233, 6.815, 6.147], [1.908, 10.267, 8.119], [6.268, 4.406, 8.605], [8.918, 1.454, 7.919], [4.84, 5.424, 5.998], [0.043, 6.071, 17.433], [10.433, 8.205, 8.396], [4.099, 9.512, 14.705], [6.692, 3.785, 10.062], [7.622, 9.087, 7.676], [9.178, 7.257, 10.503], [4.16, 0.255, 6.548], [5.475, 5.844, 8.572], [10.455, 3.058, 12.304], [4.175, 7.852, 7.154], [10.364, 5.351, 6.786], [8.543, 8.26, 6.623], [1.026, 4.237, 6.928], [3.255, 5.818, 13.112], [4.589, 8.625, 12.209], [4.233, 2.712, 5.404], [7.079, 1.494, 11.388], [5.255, 3.833, 6.019], [3.077, 0.443, 12.771], [6.73, 0.762, 24.606], [7.033, 2.51, 20.533], [6.733, 4.262, 24.616], [1.479, 0.76, 24.606], [8.048, 7.552, 20.134], [2.774, 9.503, 24.237], [0.648, 9.977, 18.692], [6.924, 5.969, 20.621], [9.5, 2.51, 22.846], [8.177, 0.764, 20.753], [2.897, 4.367, 20.465], [3.26, 2.397, 18.921], [9.171, 7.762, 24.658], [6.778, 6.009, 22.654], [4.475, 4.166, 19.091], [3.749, 6.078, 18.418], [6.775, 9.512, 22.648], [1.704, 6.102, 20.566], [0.365, 0.738, 20.953], [0.491, 9.318, 15.231], [8.432, 2.561, 18.983], [6.779, 2.519, 22.652], [8.315, 8.793, 16.061], [9.679, 4.115, 19.357], [1.527, 6.006, 22.654], [2.777, 2.506, 24.24], [6.731, 7.763, 24.607], [7.256, 9.463, 20.492], [5.59, 4.246, 20.926], [8.026, 9.509, 24.232], [4.247, 9.505, 22.846], [0.113, 0.76, 23.132], [8.027, 2.508, 24.236], [5.577, 7.67, 20.917], [8.027, 6.009, 24.239], [2.775, 6.004, 24.241], [0.112, 7.759, 23.133], [3.92, 7.756, 24.664], [4.422, 0.735, 19.514], [3.925, 4.254, 24.666], [5.816, 9.645, 19.174], [5.361, 7.756, 23.136], [0.483, 7.77, 20.985], [4.249, 6.007, 22.853], [9.616, 0.87, 19.254], [1.478, 7.756, 24.609], [0.116, 4.26, 23.137], [0.774, 5.757, 16.057], [1.69, 9.473, 20.384], [9.171, 0.757, 24.657], [9.498, 9.51, 22.841], [9.558, 0.979, 17.017], [3.919, 0.751, 24.659], [1.529, 2.516, 22.653], [5.655, 0.832, 21.09], [0.381, 4.284, 21.026], [2.884, 0.709, 20.816], [4.531, 7.9, 19.096], [5.366, 4.259, 23.14], [2.916, 7.685, 20.416], [1.851, 2.525, 20.507], [0.462, 2.562, 19.055], [4.251, 2.509, 22.853], [1.525, 9.507, 22.65], [9.174, 4.257, 24.66], [5.36, 0.757, 23.134], [8.188, 4.378, 20.688], [10.039, 9.554, 16.948], [1.482, 4.259, 24.614], [0.794, 5.541, 18.795], [9.499, 6.009, 22.85], [3.077, 4.619, 14.207], [3.051, 5.368, 11.55], [6.297, 5.823, 18.771], [5.712, 2.377, 19.06], [9.194, 8.597, 13.832], [2.304, 8.022, 15.436], [1.406, 3.69, 15.373], [8.252, 2.042, 15.557], [6.631, 8.027, 13.875], [6.251, 1.02, 16.116], [4.793, 3.886, 17.041], [4.649, 5.895, 16.211], [8.503, 9.646, 18.754], [6.191, 9.39, 15.589], [3.334, 9.564, 18.862], [7.834, 7.431, 17.908], [4.313, 1.961, 16.152]]}, "structure_after_r2SCAN": {"cell_angstrom": [10.5, 10.5, 30.0], "elements": "O O Si O O Si O Si Si O O O Si O O O O O O O O O O Si O O O O O Si Si O Si Si O O O O Si O O O O Si Si O Si Si Si O O Si Si O Si O O O Si O O O Si O Si O O Si O O O Si O O Hf O O O Hf O Hf O O O O O O Hf O O Hf O O O O O Hf O Hf O Hf O Hf O Hf Hf O Hf Hf Hf O Hf O O Hf O O Hf O Hf O Hf O O O O O O O O Hf Hf O Hf O O O O Hf O Hf O O O O O O O Pb Pb Pb Pb O O O Pb O Sm O Sm Pb", "tags": "10111001000001111011110001100110010111100010001010000010110100100001101012122121121112211211112112221122221222212121212211221221111211122221121211111111111111111", "positions_angstrom": [[6.661, 7.108, 11.284], [4.267, 9.809, 8.942], [1.759, 5.084, 10.658], [10.859, 7.307, 17.047], [0.803, 4.444, 11.78], [1.011, 0.326, 6.895], [6.202, 9.382, 7.022], [7.349, 0.214, 12.402], [4.406, 6.244, 7.364], [1.91, 1.123, 5.793], [3.037, 5.492, 7.754], [6.726, 3.792, 5.334], [10.164, 8.204, 6.782], [1.139, 6.477, 10.098], [10.355, 3.216, 13.893], [0.942, 1.766, 11.929], [9.061, 3.27, 11.571], [7.624, 4.59, 7.752], [1.928, 9.871, 10.729], [8.336, 0.128, 13.677], [9.956, 4.973, 17.539], [3.056, 1.358, 10.207], [8.337, 10.475, 8.012], [10.288, 6.881, 9.324], [7.386, 8.302, 9.061], [1.856, 3.989, 9.475], [7.788, 9.457, 11.415], [5.408, 3.419, 7.616], [9.9, 5.67, 8.318], [2.198, 0.822, 11.519], [5.78, 7.445, 12.61], [10.489, 1.35, 7.6], [3.357, 1.663, 6.32], [4.434, 9.948, 13.162], [8.288, 2.269, 6.68], [5.868, 0.224, 13.113], [2.449, 6.856, 13.39], [6.214, 7.477, 16.91], [7.769, 8.041, 10.584], [9.252, 4.658, 5.83], [2.946, 2.609, 7.601], [0.332, 9.541, 6.169], [4.984, 6.119, 13.094], [2.288, 4.052, 7.929], [7.985, 3.82, 6.362], [8.599, 2.178, 9.316], [7.872, 2.741, 10.619], [4.647, 9.438, 7.401], [2.824, 10.409, 9.431], [0.233, 6.815, 6.147], [1.908, 10.267, 8.119], [6.268, 4.406, 8.605], [8.918, 1.454, 7.919], [4.84, 5.424, 5.998], [0.864, 5.798, 17.226], [10.433, 8.205, 8.396], [4.3, 9.533, 14.721], [6.712, 3.788, 10.065], [7.622, 9.087, 7.676], [9.197, 7.251, 10.504], [4.16, 0.255, 6.548], [5.475, 5.844, 8.572], [10.513, 3.136, 12.306], [4.175, 7.852, 7.154], [10.364, 5.351, 6.786], [8.543, 8.26, 6.623], [1.026, 4.237, 6.928], [3.404, 5.634, 12.941], [4.668, 8.625, 12.239], [4.233, 2.712, 5.404], [7.228, 1.524, 11.459], [5.255, 3.833, 6.019], [3.2, 0.447, 12.758], [7.869, 0.521, 24.363], [8.102, 2.272, 20.343], [7.872, 4.02, 24.373], [2.618, 0.519, 24.364], [9.062, 7.261, 19.733], [3.913, 9.261, 23.995], [1.593, 9.695, 18.406], [7.996, 5.744, 20.422], [10.639, 2.269, 22.604], [9.288, 0.545, 20.58], [3.984, 4.008, 20.321], [4.304, 2.144, 18.536], [10.31, 7.521, 24.416], [7.917, 5.767, 22.412], [5.499, 3.999, 18.939], [4.397, 5.848, 18.561], [7.914, 9.271, 22.406], [2.858, 5.876, 20.263], [1.519, 0.485, 20.722], [0.941, 9.306, 14.906], [9.439, 2.339, 18.748], [7.918, 2.277, 22.41], [8.835, 8.756, 15.956], [10.777, 3.895, 19.196], [2.666, 5.765, 22.412], [3.916, 2.265, 23.997], [7.87, 7.522, 24.365], [8.283, 9.226, 20.233], [6.69, 4.018, 20.751], [9.165, 9.267, 23.99], [5.386, 9.263, 22.604], [1.252, 0.519, 22.89], [9.166, 2.267, 23.994], [6.716, 7.475, 20.752], [9.166, 5.768, 23.997], [3.914, 5.763, 23.999], [1.251, 7.518, 22.891], [5.059, 7.515, 24.422], [5.605, 0.462, 18.998], [5.064, 4.013, 24.424], [6.906, 9.201, 18.797], [6.5, 7.515, 22.894], [1.597, 7.549, 20.713], [5.388, 5.765, 22.611], [10.706, 0.631, 19.092], [2.617, 7.515, 24.367], [1.254, 4.018, 22.894], [1.745, 5.275, 16.031], [2.778, 9.245, 20.115], [10.31, 0.515, 24.415], [10.637, 9.269, 22.598], [10.344, 0.818, 16.913], [5.058, 0.51, 24.417], [2.668, 2.275, 22.41], [6.782, 0.498, 20.699], [1.495, 4.052, 20.797], [4.053, 0.488, 20.415], [5.487, 7.59, 18.988], [6.505, 4.017, 22.898], [4.033, 7.543, 20.408], [2.963, 2.221, 20.261], [1.509, 2.327, 18.84], [5.39, 2.268, 22.61], [2.664, 9.266, 22.408], [10.313, 4.016, 24.417], [6.499, 0.515, 22.892], [9.254, 4.143, 20.47], [10.691, 9.389, 16.746], [2.621, 4.018, 24.372], [1.593, 5.502, 18.669], [10.638, 5.768, 22.608], [3.301, 4.306, 13.844], [3.179, 5.346, 11.351], [7.013, 5.656, 18.689], [6.802, 2.31, 18.851], [9.578, 8.71, 13.647], [2.661, 7.899, 15.24], [1.732, 3.258, 15.014], [8.422, 2.107, 16.7], [6.762, 7.917, 13.789], [6.298, 0.665, 16.881], [5.555, 3.859, 16.839], [4.882, 5.708, 16.004], [9.507, 9.478, 18.603], [6.559, 9.26, 15.557], [4.365, 9.258, 18.603], [8.534, 7.066, 17.515], [4.592, 1.965, 16.173]]}, "notes_on_the_results": {"known_limit": "Where our DFT code holds a lanthanide's 4f shell in the core, it uses pslibrary's PAW files with an added f projector. That projector was set by agreement with VASP, so a repeat in VASP isn't wholly independent. "}, "run_times": ["melt and quench of 2 cells with the learned potential PET-MAD, 64 runs (161 atoms): 2,015 to 6,331 s each on 4 vCPUs (AMD EPYC, Intel Xeon).", "r²SCAN relaxation in our DFT code, 127 runs (161 atoms): 126 to 974 s each on 16 vCPUs (AMD EPYC, Intel Xeon).", "HSE06 single point in our DFT code, 4 runs (161 atoms): 677 to 1,255 s each on 16 vCPUs (AMD EPYC, Intel Xeon)."]}